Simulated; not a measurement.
{"material": "amorphous SiO₂/largely crystalline HfO₂ with an oxide layer of 50% Lu and 50% Pm", "family": "dipole layers between amorphous silica and largely crystalline hafnia", "design": {"dopant": "Lu", "codopant": "Pm", "share": 50}, "added_cations_1e14_per_cm2": {"Lu": 3.63, "Pm": 3.63}, "method": "Learned potentials made this structure. NEP89 quenched the two films, and PET-MAD relaxed them, and then, with every mass set to 25 u, melted the middle of the stack at 5000 K, held it at 3200 K for 4.5 ps, cooled it to 1400 K in 9 ps and then to 100 K, and relaxed it. r²SCAN in our DFT code at 500 eV (PAW, Γ point, dipole correction) then relaxed it for up to 12 steps, towards 0.12 eV/Å. Atoms tagged 0 stayed where the potentials put them, and those tagged 2 moved as one body. The undoped stacks' and crystalline oxides' values were calculated beforehand in our DFT code, with the same PAW files. A threshold shift is the vacuum step of a blank, which is the same stack with a layer of HfO₂, less this stack's. The learned potential is poor for open 4f shells, so it melted La in place of Pm, and only the DFT relaxation tells the two apart. There Pm is trivalent, with its 4f electrons held in the core, so their levels are left out of the gap.", "check_against_measurements": "This method missed its check: for six elements, differences between mean shifts were 0.32 V off, where 0.25 was allowed and predicting no change gives 0.44. That supports a large change's direction, and not its size. The other quantities are unchecked. No measured shift was compared for Lu. No measured shift was compared for Pm.", "limits": "There is no silicon channel, gate metal or fixed charge, and the layer was put at the interface by hand. The potentials have no explicit long-range electrostatics. PET-MAD's energies favour large dipoles more than r²SCAN's do, so it probably exaggerates differences between layers. The slab's free faces can set its gap. The melt's height is fixed by an assumed volume for each oxide, which the added thickness mostly repeats.", "note": "This is one small glass. Its step scatters from glass to glass by 0.6 to 1.2 V, depending on the layer, so only the mean of many is a prediction. A state's shares are as our DFT code divides it among the atoms, and another division would give other shares.", "caution": "Some of these results are doubtful; see the notes after them.", "zero_of_the_shifts": "The blank only adds HfO₂ to HfO₂, which should shift nothing, yet its vacuum step lies 0.26 ± 0.05 V from that of the stack with no layer, for an unknown cause. So the zero of these shifts is unsure by about that much, and those from the blank were mostly more negative than the measured ones.", "threshold_shift_of_all_cells_V": {"mean": -0.48, "standard_error": 0.073, "cells": 127, "mean_from_the_stack_with_no_layer": -0.215}, "r2SCAN": {"vacuum_step_hafnia_less_silica_eV": -1.435, "slab_gap_eV": 3.81, "highest_filled_state_shares": {"O": 0.83, "Si": 0.01, "Hf": 0.01, "Lu": 0.15, "Pm": 0.0}, "lowest_empty_state_shares": {"O": 0.4, "Si": 0.0, "Hf": 0.6, "Lu": 0.0, "Pm": 0.0}, "threshold_shift_V": -0.124, "largest_force_left_eV_per_angstrom": 0.118, "dopants": {"Lu": {"effective_coordination_number": 4.67, "oxygen_bond_angstrom": 2.157, "share_of_its_oxygens_on_Si": 0.39, "share_of_its_oxygens_on_Hf": 0.56}, "Pm": {"effective_coordination_number": 4.28, "oxygen_bond_angstrom": 2.287, "share_of_its_oxygens_on_Si": 0.28, "share_of_its_oxygens_on_Hf": 0.78}}, "Si_O_Si_bridges": 42, "oxygens_on_one_Si": 11, "O_O_bonds": 0}, "structure_from_the_learned_potentials": {"cell_angstrom": [10.5, 10.5, 29.0], "elements": "O O Si O O O O Si Si O O Si O O O Si O O Si Si Si O O Si O O O Si O O Si Si O O O O O Si Si O O O Si Si O O Si O O Si O O O O O O O O O Si O Si Si O O O O Si Si O O Si O Hf O Hf O Hf Hf O O Hf Hf O O O O Hf O O O O O O O Hf O Hf O Hf O Hf O O Hf O O Hf O O O Hf O Hf O O O O O Hf O O O Hf O O O O Hf Hf O Hf Hf Hf O O O Hf O O O O O Hf Lu Lu O O Lu O O O Pm Pm O Pm O O O Pm O O Lu O", "tags": "01110100010100111001001000001100110001001010111011101010000110101111011111221112112122221122211211111212211122222222111112111212122112122221122211111111111111111111", "positions_angstrom": [[2.293, 9.936, 7.065], [7.514, 2.9, 10.484], [5.503, 5.272, 13.094], [1.595, 8.017, 11.38], [10.026, 10.475, 7.271], [9.632, 9.14, 11.161], [7.614, 9.796, 5.962], [3.198, 8.731, 6.471], [0.568, 2.601, 8.538], [3.626, 0.382, 15.249], [9.346, 1.275, 5.174], [5.678, 8.082, 11.945], [1.461, 1.271, 8.546], [9.196, 4.045, 5.305], [5.098, 2.023, 13.398], [6.783, 6.773, 9.477], [8.487, 2.645, 14.526], [6.15, 9.936, 8.117], [1.002, 10.329, 7.965], [7.374, 4.337, 11.179], [3.392, 6.002, 7.347], [3.493, 7.612, 7.624], [8.371, 4.348, 12.468], [0.441, 7.893, 5.671], [5.853, 1.203, 6.156], [0.282, 7.858, 7.312], [1.754, 5.787, 7.414], [6.083, 5.442, 6.613], [7.806, 8.086, 9.429], [5.116, 0.289, 10.469], [0.398, 6.431, 8.123], [9.341, 2.633, 6.094], [5.862, 4.516, 11.728], [3.531, 3.095, 10.504], [2.081, 8.043, 5.399], [0.166, 2.857, 6.996], [4.703, 9.292, 5.989], [2.924, 4.279, 9.647], [6.062, 10.117, 6.501], [10.09, 9.16, 5.09], [3.964, 5.019, 13.449], [6.029, 2.026, 8.616], [3.53, 5.002, 15.054], [9.2, 10.286, 5.865], [0.927, 9.508, 9.366], [1.402, 3.815, 9.158], [0.784, 9.358, 10.974], [9.614, 5.577, 7.527], [9.111, 1.346, 11.91], [8.094, 4.149, 14.068], [9.754, 2.232, 9.435], [6.267, 6.156, 8.056], [4.564, 6.092, 15.675], [4.55, 5.86, 6.146], [1.237, 0.056, 11.961], [10.116, 6.56, 5.159], [7.469, 5.895, 5.84], [5.995, 3.833, 6.617], [8.076, 2.392, 7.074], [6.098, 0.549, 9.296], [6.0, 6.838, 13.04], [9.087, 5.544, 5.95], [8.649, 1.76, 10.486], [3.85, 4.76, 8.317], [7.775, 0.291, 9.949], [2.661, 5.677, 10.475], [5.591, 7.318, 10.477], [1.328, 6.448, 11.01], [6.465, 2.39, 7.099], [7.642, 5.581, 10.189], [0.325, 6.534, 9.696], [8.137, 9.169, 10.598], [6.409, 4.442, 20.268], [8.216, 0.694, 19.798], [4.648, 0.455, 21.901], [8.14, 1.716, 23.48], [4.839, 1.758, 17.981], [1.319, 5.791, 19.745], [8.009, 1.361, 16.058], [6.386, 2.868, 23.909], [1.048, 4.703, 18.175], [6.595, 8.601, 18.432], [9.886, 4.302, 22.378], [6.503, 0.232, 15.54], [4.648, 5.704, 21.895], [9.893, 0.426, 23.854], [1.137, 0.46, 21.896], [4.642, 6.964, 23.477], [0.986, 2.807, 13.719], [6.557, 2.948, 16.346], [9.896, 8.117, 23.907], [8.144, 8.432, 22.094], [4.645, 8.431, 22.088], [8.467, 7.576, 19.007], [5.015, 4.599, 18.064], [4.641, 1.717, 23.48], [8.217, 2.02, 18.043], [4.632, 5.581, 19.795], [4.695, 9.429, 18.287], [6.373, 3.04, 18.446], [2.787, 8.232, 16.556], [1.138, 1.717, 23.479], [6.114, 6.914, 19.442], [1.137, 3.184, 22.087], [1.14, 6.968, 23.474], [2.91, 1.709, 19.742], [9.836, 4.926, 20.178], [4.957, 1.776, 15.269], [6.397, 0.426, 23.852], [4.64, 3.178, 22.085], [2.89, 5.675, 23.839], [9.893, 9.554, 22.38], [8.136, 5.71, 21.896], [2.889, 4.298, 22.375], [8.138, 3.183, 22.089], [1.132, 5.708, 21.894], [6.515, 9.722, 20.201], [2.91, 9.746, 20.233], [9.708, 8.114, 16.38], [9.933, 8.773, 18.202], [6.655, 7.684, 16.545], [2.89, 8.114, 23.905], [3.181, 6.857, 19.341], [4.599, 0.549, 19.694], [7.874, 4.719, 18.115], [6.391, 5.675, 23.853], [9.824, 1.948, 20.124], [6.39, 8.116, 23.91], [2.671, 8.598, 18.421], [6.396, 9.55, 22.383], [8.148, 0.459, 21.898], [1.079, 0.811, 19.724], [7.966, 5.843, 19.789], [6.389, 4.301, 22.379], [2.914, 4.488, 20.237], [9.888, 2.868, 23.907], [2.89, 0.425, 23.847], [8.142, 6.964, 23.481], [2.889, 2.866, 23.905], [6.509, 4.651, 14.289], [0.811, 7.534, 18.979], [1.143, 8.434, 22.083], [9.887, 5.676, 23.849], [2.894, 9.55, 22.38], [0.505, 4.767, 14.02], [6.392, 5.434, 16.441], [3.849, 3.501, 15.643], [0.83, 2.02, 18.052], [9.85, 3.422, 18.546], [9.836, 9.856, 20.162], [2.008, 5.342, 15.284], [8.126, 9.991, 17.988], [4.368, 8.743, 15.188], [2.77, 3.131, 17.796], [0.651, 5.744, 12.247], [8.275, 8.572, 14.966], [8.978, 5.212, 14.884], [9.308, 0.154, 15.083], [6.408, 1.725, 19.983], [3.622, 1.318, 11.898], [7.154, 8.892, 11.869], [1.129, 9.954, 18.197], [10.438, 1.138, 13.433], [4.567, 8.942, 12.669]]}, "structure_after_r2SCAN": {"cell_angstrom": [10.5, 10.5, 29.0], "elements": "O O Si O O O O Si Si O O Si O O O Si O O Si Si Si O O Si O O O Si O O Si Si O O O O O Si Si O O O Si Si O O Si O O Si O O O O O O O O O Si O Si Si O O O O Si Si O O Si O Hf O Hf O Hf Hf O O Hf Hf O O O O Hf O O O O O O O Hf O Hf O Hf O Hf O O Hf O O Hf O O O Hf O Hf O O O O O Hf O O O Hf O O O O Hf Hf O Hf Hf Hf O O O Hf O O O O O Hf Lu Lu O O Lu O O O Pm Pm O Pm O O O Pm O O Lu O", "tags": "01110100010100111001001000001100110001001010111011101010000110101111011111221112112122221122211211111212211122222222111112111212122112122221122211111111111111111111", "positions_angstrom": [[2.293, 9.936, 7.065], [7.546, 2.886, 10.409], [5.487, 5.178, 12.936], [1.61, 8.008, 11.371], [10.026, 10.475, 7.271], [9.669, 9.154, 11.15], [7.614, 9.796, 5.962], [3.198, 8.731, 6.471], [0.568, 2.601, 8.538], [3.588, 0.282, 14.983], [9.346, 1.275, 5.174], [5.741, 7.996, 11.911], [1.461, 1.271, 8.546], [9.196, 4.045, 5.305], [5.055, 1.977, 13.172], [6.839, 6.775, 9.441], [8.506, 2.487, 14.327], [6.15, 9.936, 8.117], [1.002, 10.329, 7.965], [7.405, 4.334, 11.073], [3.392, 6.002, 7.347], [3.493, 7.612, 7.624], [8.381, 4.322, 12.38], [0.441, 7.893, 5.671], [5.853, 1.203, 6.156], [0.282, 7.858, 7.312], [1.754, 5.787, 7.414], [6.083, 5.442, 6.613], [7.85, 8.097, 9.399], [5.115, 0.227, 10.44], [0.398, 6.431, 8.123], [9.341, 2.633, 6.094], [5.867, 4.513, 11.531], [3.504, 3.045, 10.449], [2.081, 8.043, 5.399], [0.166, 2.857, 6.996], [4.703, 9.292, 5.989], [2.912, 4.266, 9.639], [6.062, 10.117, 6.501], [10.09, 9.16, 5.09], [3.942, 4.976, 13.272], [6.029, 2.026, 8.616], [3.533, 4.944, 14.888], [9.2, 10.286, 5.865], [0.951, 9.477, 9.338], [1.382, 3.827, 9.151], [0.821, 9.35, 10.94], [9.614, 5.577, 7.527], [9.141, 1.297, 11.861], [8.039, 3.982, 13.939], [9.758, 2.196, 9.402], [6.267, 6.156, 8.056], [4.629, 5.981, 15.487], [4.55, 5.86, 6.146], [1.323, 0.081, 11.867], [10.116, 6.56, 5.159], [7.469, 5.895, 5.84], [5.995, 3.833, 6.617], [8.076, 2.392, 7.074], [6.102, 0.549, 9.286], [6.084, 6.725, 12.948], [9.087, 5.544, 5.95], [8.663, 1.738, 10.456], [3.85, 4.76, 8.317], [7.77, 0.274, 9.946], [2.643, 5.652, 10.489], [5.633, 7.314, 10.421], [1.312, 6.437, 11.009], [6.465, 2.39, 7.099], [7.728, 5.593, 10.123], [0.32, 6.54, 9.692], [8.176, 9.166, 10.579], [6.431, 4.298, 19.89], [8.251, 0.526, 19.423], [4.668, 0.277, 21.5], [8.16, 1.539, 23.078], [4.817, 1.604, 17.622], [1.333, 5.642, 19.343], [7.944, 1.15, 15.801], [6.406, 2.69, 23.507], [1.085, 4.54, 17.792], [6.614, 8.467, 18.038], [9.906, 4.125, 21.976], [6.451, 0.029, 15.217], [4.667, 5.527, 21.494], [9.913, 0.249, 23.453], [1.156, 0.282, 21.495], [4.662, 6.787, 23.076], [0.902, 2.886, 13.687], [6.549, 2.731, 16.042], [9.916, 7.94, 23.506], [8.163, 8.255, 21.692], [4.665, 8.254, 21.687], [8.472, 7.431, 18.607], [4.998, 4.401, 17.73], [4.661, 1.539, 23.079], [8.23, 1.867, 17.736], [4.639, 5.442, 19.4], [4.71, 9.266, 17.858], [6.368, 2.887, 18.107], [2.761, 8.085, 16.178], [1.158, 1.54, 23.077], [6.133, 6.701, 18.881], [1.157, 3.006, 21.686], [1.159, 6.79, 23.072], [2.93, 1.535, 19.401], [9.856, 4.762, 19.787], [4.889, 1.69, 15.032], [6.416, 0.249, 23.45], [4.66, 3.001, 21.684], [2.909, 5.497, 23.438], [9.913, 9.377, 21.979], [8.156, 5.533, 21.495], [2.908, 4.12, 21.973], [8.157, 3.006, 21.688], [1.151, 5.53, 21.492], [6.526, 9.531, 19.806], [2.921, 9.576, 19.831], [9.68, 7.898, 15.94], [9.934, 8.587, 17.727], [6.666, 7.672, 16.108], [2.91, 7.937, 23.504], [3.177, 6.709, 18.998], [4.606, 0.369, 19.295], [7.903, 4.541, 17.767], [6.411, 5.497, 23.452], [9.855, 1.777, 19.763], [6.41, 7.939, 23.509], [2.645, 8.422, 18.021], [6.416, 9.372, 21.981], [8.168, 0.282, 21.497], [1.097, 0.624, 19.324], [7.995, 5.69, 19.397], [6.409, 4.124, 21.978], [2.935, 4.305, 19.812], [9.908, 2.691, 23.506], [2.91, 0.248, 23.446], [8.162, 6.787, 23.08], [2.909, 2.689, 23.504], [6.44, 4.444, 14.088], [0.805, 7.35, 18.521], [1.162, 8.257, 21.682], [9.906, 5.498, 23.448], [2.913, 9.373, 21.979], [0.413, 4.826, 14.033], [6.528, 5.425, 16.151], [3.768, 3.4, 15.44], [0.891, 1.861, 17.695], [9.889, 3.247, 18.169], [9.845, 9.676, 19.762], [2.032, 5.351, 15.142], [8.139, 9.861, 17.57], [4.45, 8.726, 15.026], [2.817, 3.006, 17.592], [0.566, 5.779, 12.231], [8.188, 8.554, 14.586], [8.767, 5.065, 14.886], [9.288, 0.008, 14.834], [6.412, 1.539, 19.614], [3.608, 1.244, 11.725], [7.223, 8.822, 11.871], [1.111, 9.786, 17.785], [10.498, 1.129, 13.38], [4.632, 8.832, 12.65]]}, "notes_on_the_results": {"known_limit": "Where our DFT code holds a lanthanide's 4f shell in the core, it uses pslibrary's PAW files with an added f projector. That projector was set by agreement with VASP, so a repeat in VASP isn't wholly independent. "}, "run_times": ["melt and quench of 2 cells with the learned potential PET-MAD, 64 runs (164 atoms): 2,799 to 5,466 s each on 4 vCPUs (AMD EPYC, Intel Xeon).", "r²SCAN relaxation in our DFT code, 128 runs (164 atoms): 192 to 1,588 s each on 16 vCPUs (AMD EPYC, Intel Xeon).", "HSE06 single point in our DFT code, 4 runs (164 atoms): 889 to 1,066 s each on 16 vCPUs (Intel Xeon)."]}